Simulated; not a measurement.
{"formula": "MnIr5", "space_group": "Cm", "property": "Mössbauer parameters", "of": {"nucleus": "193Ir"}, "method": {"name": "r²SCAN", "program": "dft", "known_error": "These runs use the DFT code's usual PAW data, as the ground state did."}, "notes": ["The hyperfine field rests on the calculated magnetic order, leaves out its orbital and dipolar parts, which can be as large, and isn't given as a value. It has hardly been tested at this nucleus, and may be several times off.", "Spin–orbit coupling is left out, which can move the gradients at and beside Ir. In our tests it moved some heavy elements' by next to nothing, and Bi's in Bi₂Se₃ by over half.", "The gradients are those of the magnetic state, whose order, uneven filling of the orbitals or slight distortion can give a site a gradient or an asymmetry that the structure's symmetry forbids.", "Where the asymmetry is near 1, the signs and Vzz's axis say little.", "The remaining notes are on the crystal's structure and ground state.", "r²SCAN can give a metal moments that are too large, or that the real one lacks, and can choose the wrong order."], "caution": "Some of these results are doubtful; see the notes after them.", "values": {"sites": {"Ir1": {"isomer_shift_mm_per_s": 0.09, "quadrupole_splitting_mm_per_s": -0.63, "Vzz_1e21_V_per_m2": -4.04, "asymmetry": 0.31, "Vzz_axis": "at 86° to its shortest bond (to Ir)", "contact_hyperfine_field_T": null}, "Ir2": {"isomer_shift_mm_per_s": 0.15, "quadrupole_splitting_mm_per_s": 0.47, "Vzz_1e21_V_per_m2": 2.67, "asymmetry": 0.91, "Vzz_axis": "towards a neighbouring Ir", "contact_hyperfine_field_T": null}, "Ir3": {"isomer_shift_mm_per_s": 0.18, "quadrupole_splitting_mm_per_s": -0.4, "Vzz_1e21_V_per_m2": -2.26, "asymmetry": 0.93, "Vzz_axis": "at 61° to its shortest bond (to Ir)", "contact_hyperfine_field_T": null}, "Ir4": {"isomer_shift_mm_per_s": 0.21, "quadrupole_splitting_mm_per_s": 0.45, "Vzz_1e21_V_per_m2": 2.88, "asymmetry": 0.22, "Vzz_axis": "at 26° to its shortest bond (to Ir)", "contact_hyperfine_field_T": null}, "Ir5": {"isomer_shift_mm_per_s": 0.25, "quadrupole_splitting_mm_per_s": 0.63, "Vzz_1e21_V_per_m2": 4.03, "asymmetry": 0.34, "Vzz_axis": "at 66° to its shortest bond (to Mn)", "contact_hyperfine_field_T": null}}, "mean_isomer_shift_mm_per_s": 0.18}, "structure": {"cell": {"a": 9.884, "b": 2.729, "c": 6.489, "beta": 104.78}, "sites": [["Mn", "2a", 0, 0, 0], ["Ir", "2a", 0.0545, 0, 0.6114], ["Ir", "2a", 0.3325, 0, 0.6725], ["Ir", "2a", 0.3845, 0, 0.278], ["Ir", "2a", 0.662, 0, 0.3288], ["Ir", "2a", 0.7223, 0, 0.9476]], "relaxed_in": "r²SCAN", "starting_structure": "a calculated one from the Alexandria database"}, "ground_state": {"method": "r²SCAN", "program": "dft", "energy_above_hull_meV_per_atom": 60, "magnetic_order": "antiferromagnetic"}, "notes_on_the_results": {"notes": ["The parameters are for atoms at rest. Velocities are for the γ ray of 73 keV. The splitting has the sign of eQVzz, for the ground level's tabulated quadrupole moment Q of +751 mb (Stone, IAEA, INDC(NDS)-0833, 2021). A site's number counts its element's sites in the structure's order.", "At Ir1, a coarser mesh of k-points changes the quadrupole splitting by 0.04 mm/s.", "At Ir1 the calculation gives a contact hyperfine field of size 14.3 T.", "At Ir2, a coarser mesh of k-points changes the quadrupole splitting by 0.05 mm/s.", "At Ir2 the calculation gives a contact hyperfine field of size 8.4 T.", "At Ir3 the calculation gives a contact hyperfine field of size 5.5 T.", "At Ir4, a coarser mesh of k-points changes the quadrupole splitting by 0.02 mm/s.", "At Ir4 the calculation gives a contact hyperfine field of size 2.6 T.", "At Ir5, a coarser mesh of k-points changes the quadrupole splitting by 0.04 mm/s.", "At Ir5 the calculation gives a contact hyperfine field of size 18.2 T.", "By Löwdin's projections in the DFT code, Ir1's d orbitals hold 7.89 electrons, and dxy + dx²−y² − (dxz + dyz)/2 − dz² is −0.10, with z along the axis of Vzz; Ir4's d orbitals hold 7.90 electrons, and dxy + dx²−y² − (dxz + dyz)/2 − dz² is −0.03, with z along the axis of Vzz; Ir5's d orbitals hold 7.92 electrons, and dxy + dx²−y² − (dxz + dyz)/2 − dz² is +0.09, with z along the axis of Vzz. These counts move charge from anions to cations, so they compare only between sites with like neighbours, and to about 0.03 electron. A positive imbalance makes Vzz more positive, but uneven p orbitals, which aren't counted, often outweigh it.", "The isomer shift is against Ir metal, from the density at the nucleus by a straight line that is fitted to the measured shifts of 7 sites. So few sites make the known error itself unsure, and five of them are complex ions, which we calculated in salts of our own choice.", "The remaining notes are on the crystal's structure and ground state.", "Another structure of this formula, one from Alexandria in space group P2/m, lies 42 meV per atom below the crystal."]}, "run_times": {"this_property": ["r²SCAN single point with electric field gradients (12 atoms, 1,232 k-points, spin-polarised): 8.4 min on 16 vCPUs (Intel Xeon).", "r²SCAN single point with electric field gradients on a coarser k-mesh as a check (12 atoms, 540 k-points, spin-polarised): 3.5 min on 16 vCPUs (Intel Xeon).", "r²SCAN single point (12 atoms, 576 k-points, spin-polarised): 2.8 min on 16 vCPUs (AMD EPYC).", "Together these used 3.9 vCPU-hours."]}}